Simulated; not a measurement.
{"formula": "ThMg2", "space_group": "Fd-3m", "property": "phonon-limited electrical resistivity", "method": {"name": "Harmonic phonons and their coupling to the electrons by linear response in PBEsol, with spin–orbit coupling, and then the Boltzmann equation, whose result our own script scales to the converged plasma energy", "program": "dft", "known_error": "In our tests on 16 heavy metals it gave 0.6 to 1.3 times the measured resistivities, and typically 0.85 times."}, "notes": ["The mesh of phonons stands for a supercell 12 Å wide. The electrons' smearing of 0.4 eV, with which the phonons were calculated, can hide a weak charge-density wave. For the sums over the Fermi surface, the phonons and their coupling were interpolated onto a much denser mesh.", "The wire is a square one along an edge of the cubic cell, whose walls scatter every electron diffusely. Wires in other directions may differ: in our two tests on cubic metals, they gave up to 7% more in NiAl, and about twice as much in ReO₃.", "In our tests on 19 superconductors, which were without spin–orbit coupling, λ in PBEsol missed the value inferred from experiment by a factor of 1.4 on average.", "It's in PBEsol since we don't run r²SCAN's linear response with spin–orbit coupling."], "caution": "Some of these results are doubtful; see the notes after them.", "values": {"resistivity_300K_microohm_cm": 55, "resistivity_rise_300K_percent_per_K": 0.34, "resistivity_77K_microohm_cm": 12, "resistivity_of_8nm_wire_along_best_of_three_axes_300K_microohm_cm": 76, "current_weighted_mean_free_path_300K_nm": 3.5, "drude_lifetime_300K_fs": 8.4, "electronic_thermal_conductivity_by_wiedemann_franz_300K_W_per_m_K": 13, "plasma_energy_eV": 3.3, "root_mean_square_fermi_speed_1e6_m_per_s": 0.37, "states_of_both_spins_at_fermi_level_per_eV_per_atom": 0.77, "electron_phonon_coupling_lambda": 0.48, "transport_electron_phonon_coupling": 0.47, "phonon_energy_below_which_half_of_the_transport_coupling_lies_meV": 7.0, "phonon_energy_below_which_half_of_the_resistivity_at_77K_lies_meV": 6.9}, "structure": {"origin_choice": 2, "cell": {"a": 8.556}, "sites": [["Th", "8a", 0.125, 0.125, 0.125], ["Mg", "16d", 0.5, 0.5, 0.5]], "relaxed_in": "r²SCAN", "starting_structure": "a measured one from the Crystallography Open Database"}, "ground_state": {"method": "r²SCAN", "program": "dft", "energy_above_hull_meV_per_atom": 4, "magnetic_order": "none"}, "notes_on_the_results": {"notes": ["The values aren't for the structure given, but for the one to which it relaxes again in PBEsol without spin–orbit coupling, where its volume is 3.2% smaller.", "The density of states is averaged over much less than 0.1 eV, and a mean over that range differs from it.", "In μΩ cm, the resistivity is 1207 times the transport coupling, λ_tr, over the square of the plasma energy in eV, times 0.98 for how fully 300 K excites the phonons, and times 1.03 for the rest: the current favours the states that scatter least, and the bands change within kT of the Fermi level. The rise with temperature and the value at 77 K are by Ziman's formula, which at 77 K lay 10 to 80% above the full Boltzmann equation in our tests.", "The mean free path isn't scaled to the converged plasma energy, and its convergence with the mesh for the Fermi surface wasn't checked. With an eighth of the points on the mesh for the Fermi surface, the resistivity comes out within 1%, and the wire's differs by 1%. The full mesh's density of states is within 3% of the converged one. The phonons' own mesh wasn't refined."]}, "run_times": {"this_property": ["PBEsol single point, 2 runs (6 atoms): 7 s (4×4×4 k-mesh) and 7 s (9×9×9 k-mesh) on 4 vCPUs (Intel Xeon).", "PBEsol relaxation (6 atoms, 6×6×6 k-mesh, 4 steps): 9 s on 4 vCPUs (Intel Xeon).", "PBEsol+SOC DFPT electron–phonon coupling with its ground state, Boltzmann resistivity and Eliashberg equations (6 atoms, 6×6×6 k-mesh, 2×2×2 q-mesh, 16×16×16 fine k- and q-mesh): 11 min on 60 vCPUs (Intel Xeon).", "Together these used 11 vCPU-hours."]}}